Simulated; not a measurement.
{"formula": "RbAgCoBr5", "space_group": "C2/c", "property": "magnetic ground state among collinear orders", "method": {"name": "r²SCAN+U+rVV10 (U = 2.3 eV on Co)", "program": "dft", "known_error": "On oxides and halides with a U in our tests, it told rightly whether a magnet has a net moment or is an antiferromagnet in 158 of 184, missed measured ordered moments by 0.3 μB on average, and gave an order to 10 of 11 that really have none. Its competing phases and elements may have used any of our builds. Put on one zero, their energies agreed within 0.13 meV per atom in nine of ten, but about one magnetic run in fifty ended in another state."}, "notes": ["The moments are spins alone, and a site's is that within a sphere whose radius is about 0.4 of its atom's shortest bond.", "A label such as Br2 counts that element's sites, in the structure's order.", "In our tests on five chlorides and bromides, the gap in r²SCAN with a U was up to 1.5 eV too narrow."], "caution": "Some of these results are doubtful; see the notes after them.", "structure": {"cell": {"a": 9.487, "b": 12.063, "c": 9.362, "beta": 110.62}, "sites": [["Rb", "4e", 0, 0.3635, 0.25], ["Ag", "4a", 0, 0, 0], ["Co", "4e", 0, 0.6982, 0.25], ["Br", "4e", 0, 0.0806, 0.25], ["Br", "8f", 0.1252, 0.1926, 0.6112], ["Br", "8f", 0.1773, 0.4096, 0.9481]], "relaxed_in": "r²SCAN+U+rVV10 (U = 2.3 eV on Co)", "starting_structure": "a calculated one from the Alexandria database"}, "values": {"magnetic_order": "antiferromagnetic", "kind_of_order_is_decided_in_this_method": true, "net_moment_μB_per_formula_unit": 0.0, "site_moments_μB": {"Ag": [0.14, -0.14], "Co": [2.59, -2.59], "Br2": [0.07, -0.07, 0.02, -0.02], "Br3": [0.04, -0.04]}, "list_of_orders": [{"order": "the ground state's order (spins opposed in none of the Co–Co pairs at 5.51 Å and all at 6.69 Å)", "energy_meV_per_magnetic_atom": -2.5}, {"order": "spins opposed in half of the Co–Co pairs at 5.51 Å and none at 6.69 Å", "energy_meV_per_magnetic_atom": -2.2}, {"order": "spins opposed in all of the Co–Co pairs at 5.51 Å and all at 6.69 Å", "energy_meV_per_magnetic_atom": -2.0}, {"order": "spins opposed in all of the Co–Co pairs at 5.51 Å and none at 6.69 Å", "energy_meV_per_magnetic_atom": -1.0}, {"order": "parallel spins", "energy_meV_per_magnetic_atom": 0}]}, "ground_state": {"method": "r²SCAN+U+rVV10", "program": "dft", "energy_above_hull_meV_per_atom": 59}, "notes_on_the_results": {"notes": ["By their coarse meshes of k-points, the list's energies can be several meV off.", "Spins are parallel out to 5.51 Å, and opposed in all of the Co–Co pairs at 6.69 Å and in all at 7.67 Å. The spins form alternating (1 0 −1) layers, 3.9 Å apart.", "This is the lowest state found from 12 collinear starts. The list's distances and energies, per Co, are from rougher runs with fewer k-points, on the structure relaxed from parallel spins. With the full k-points, and relaxed only where that promised a gain, this state lies 7.3 meV per Co below parallel spins. Relaxing this order promised next to no gain, so its structure is the one to which the parallel start relaxed. The list leaves out further states, from −0.7 up.", "The electrons with a U may settle in several states, and this is the lowest that a search found in this cell."]}}